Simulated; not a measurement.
{"formula": "PbIn2S4", "space_group": "Pnma", "property": "elastic stiffness", "method": {"name": "r²SCAN, from the stresses under strains of about 1% with the atoms relaxed, at 0 K", "program": "dft", "known_error": "In our tests of r²SCAN on semiconductors and insulators without moments, the bulk modulus was typically 6% from the measured one (167 crystals), and the shear modulus 4%, mostly too high (57)."}, "notes": ["The constants are the independent ones, in Voigt's notation, with x along a and y in the plane of a and b.", "The first three moduli are a polycrystal's, as Hill's means of Reuss's and Voigt's bounds, and they give the sound speeds and the Debye temperature. The hydrostatic bulk modulus is a single crystal's, in the limit of zero pressure. The minimum conductivity is Cahill's estimate of what vibrations alone would carry in the same solid fully disordered, at high temperature, and isn't the crystal's.", "An elastically stable crystal can still have unstable vibrations.", "The values leave out spin–orbit coupling.", "The remaining notes are on the crystal's structure and ground state.", "With spin–orbit coupling a gap in r²SCAN is usually too narrow, so it needn't be nearer the real one than the gap without."], "caution": "The crystal's structure or ground state is in some doubt; see the notes after the results.", "structure": {"cell": {"a": 11.902, "b": 3.867, "c": 13.746}, "sites": [["Pb", "4c", 0.2541, 0.25, 0.1621], ["In", "4c", 0.0689, 0.25, 0.3872], ["In", "4c", 0.0802, 0.25, 0.9018], ["S", "4c", 0.0882, 0.25, 0.5724], ["S", "4c", 0.2946, 0.25, 0.8363], ["S", "4c", 0.3768, 0.25, 0.528], ["S", "4c", 0.4629, 0.25, 0.2807]], "relaxed_in": "r²SCAN", "starting_structure": "a measured one from the Crystallography Open Database"}, "values": {"bulk_modulus_GPa": 63.4, "shear_modulus_GPa": 28.3, "young_modulus_GPa": 74.0, "poisson_ratio": 0.31, "elastically_stable": true, "elastic_constants_GPa": {"C11": 70.9, "C12": 37.4, "C13": 49.7, "C22": 119, "C23": 60.5, "C33": 114, "C44": 36.1, "C55": 30.9, "C66": 26.5}, "density_g_per_cm3": 5.93, "hydrostatic_bulk_modulus_GPa": 60.1, "bulk_modulus_bounds_GPa": [60.1, 66.6], "shear_modulus_bounds_GPa": [27.5, 29.2], "universal_anisotropy_index": 0.4, "bulk_over_shear_modulus": 2.24, "young_moduli_along_x_y_z_GPa": [47.9, 84.7, 67.6], "linear_compressibilities_along_x_y_z_per_TPa": [10.6, 4.06, 2.01], "longitudinal_sound_speed_km_per_s": 4.13, "transverse_sound_speed_km_per_s": 2.19, "mean_sound_speed_km_per_s": 2.44, "debye_temperature_K": 257, "minimum_lattice_thermal_conductivity_W_per_m_K": 0.59}, "measured": ["Measured on PbIn2S4 (monoclinic): density 5.5 g/cm³.", "Measured on PbIn2S4 (monoclinic): density 5.23 g/cm³ (calculated from X-ray cell)."], "ground_state": {"method": "r²SCAN", "program": "dft", "energy_above_hull_meV_per_atom": 0, "magnetic_order": "none"}, "notes_on_the_results": {"notes": ["The remaining notes are on the crystal's structure and ground state.", "The crystal's relaxation moved far from the starting structure.", "Learned potentials relaxed some other structures of this formula and put them higher, and DFT didn't calculate them, so one may still be lower.", "Spin–orbit coupling narrows the gap in r²SCAN little, if at all. In our tests on such compounds of Pb, Bi or Po, that gap was typically 20 to 30% narrower than HSE06's, which may itself be too wide."]}, "run_times": {"this_property": ["r²SCAN relaxation in a fixed cell for the elastic constants, 7 runs (28 atoms, 32 k-points): from 12 s (1 step) to 40 s (6 steps) on 16 vCPUs (AMD EPYC), summing to 3.3 min."]}}